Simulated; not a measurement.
{"formula": "Rb2PbO3", "space_group": "Cmc2_1", "property": "Seebeck coefficient against doping and temperature", "of": {"carriers": "holes"}, "method": {"name": "Boltzmann equation at a constant relaxation time, on HSE06's bands with spin–orbit coupling", "program": "The DFT code and BoltzTraP2 26.3.1", "known_error": "In our only tests with gaps over 1 eV in r²SCAN, on three oxides and TiCoSb, whose gaps reach 2.2 eV, it fell short of all 14 measured coefficients, typically by a third. Our tests had bands that were fitted to HSE06's levels at fewer k-points."}, "notes": ["Each mass is that of one parabolic band with as many holes and the same conductivity or Seebeck coefficient.", "While one sign of carrier conducts, the coefficient depends on how the relaxation time changes with energy, and not on its length. The second set of values has scattering in proportion to the density of states, which in doped crystals missed measurements by more, nearly always falling short, and sometimes had the wrong sign.", "The highest power factor is sought among the dopings of 10¹⁷ to 10²¹ per cm³ that give the coefficient the carriers' own sign, and leave the Fermi level within 0.5 eV of the gap.", "Doping only moves the Fermi level in the static crystal's bands, which is crude at 10²¹ per cm³. Phonon drag and polarons are left out, and whether the crystal can be so doped or so heated isn't calculated.", "The remaining notes are on the crystal's structure and ground state.", "The gap in r²SCAN is typically 20 to 30% too narrow, by our tests."], "caution": "Some of these results are doubtful; see the notes after them.", "values": {"net_doping_per_cm3": [1e+18, 1e+19, 1e+20, 1e+21], "seebeck_coefficient_microvolt_per_K": {"300 K": [710, 512, 311, 96], "600 K": [735, 537, 337, 129], "900 K": [764, 566, 367, 166]}, "seebeck_coefficient_with_scattering_by_density_of_states_microvolt_per_K": {"300 K": [742, 543, 343, 118], "600 K": [745, 547, 346, 129], "900 K": [759, 560, 361, 154]}, "seebeck_coefficient_by_axis_microvolt_per_K": {"a": {"300 K": [668, 470, 271, 101], "600 K": [881, 683, 489, 331], "900 K": [978, 780, 582, 386]}, "b": {"300 K": [722, 524, 330, 214], "600 K": [1001, 802, 604, 401], "900 K": [989, 790, 591, 382]}, "c": {"300 K": [710, 512, 312, 95], "600 K": [734, 536, 336, 127], "900 K": [761, 562, 364, 162]}}, "conductivity_over_relaxation_time_1e18_per_ohm_m_s": {"300 K": [0.014, 0.14, 1.4, 14], "600 K": [0.012, 0.12, 1.2, 11], "900 K": [0.0084, 0.084, 0.83, 7.2]}, "conductivity_over_relaxation_time_by_axis_1e18_per_ohm_m_s": {"a": {"300 K": [6.3e-05, 0.00063, 0.006, 0.039], "600 K": [6.9e-05, 0.00069, 0.0069, 0.079], "900 K": [0.00012, 0.0012, 0.012, 0.13]}, "b": {"300 K": [3.1e-05, 0.00031, 0.003, 0.027], "600 K": [9.5e-05, 0.00095, 0.0098, 0.14], "900 K": [0.00022, 0.0022, 0.022, 0.26]}, "c": {"300 K": [0.043, 0.43, 4.3, 41], "600 K": [0.036, 0.36, 3.6, 32], "900 K": [0.025, 0.25, 2.5, 21]}}, "fermi_level_below_the_valence_band_top_eV": {"300 K": [-0.17, -0.11, -0.05, 0.03], "600 K": [-0.37, -0.25, -0.13, 0.01], "900 K": [-0.59, -0.41, -0.23, -0.04]}, "conductivity_mass_in_electron_masses": {"300 K": [1.9, 1.9, 1.9, 2.0], "600 K": [2.3, 2.3, 2.4, 2.6], "900 K": [3.3, 3.3, 3.4, 3.9]}, "seebeck_mass_in_electron_masses": {"300 K": [5.4, 5.3, 5.2, 3.4], "600 K": [3.3, 3.2, 3.2, 2.5], "900 K": [2.7, 2.7, 2.7, 2.4]}, "highest_power_factor_over_relaxation_time_1e10_W_per_m_K2_s": {"300 K": 20, "600 K": 21, "900 K": 21}, "doping_at_that_power_factor_per_cm3": {"300 K": 4e+20, "600 K": 5e+20, "900 K": 7e+20}, "seebeck_coefficient_at_that_power_factor_microvolt_per_K": {"300 K": 190, "600 K": 197, "900 K": 196}, "gap_of_these_bands_eV": 2.74}, "structure": {"cell": {"a": 10.932, "b": 7.411, "c": 6.048}, "sites": [["Rb", "8b", 0.1621, 0.1428, 0], ["Pb", "4a", 0, 0.4068, 0.4739], ["O", "4a", 0, 0.139, 0.4011], ["O", "8b", 0.1295, 0.5216, 0.2341]], "relaxed_in": "r²SCAN", "starting_structure": "a measured one from the Crystallography Open Database"}, "ground_state": {"method": "r²SCAN", "program": "dft", "energy_above_hull_meV_per_atom": 0, "magnetic_order": "none"}, "notes_on_the_results": {"notes": ["HSE06's levels were calculated at every k-point. A rough fit to them, from r²SCAN's bands, served only to choose the first of those k-points.", "The bands have a gap of 2.74 eV, against a gap of 1.90 eV in r²SCAN with spin–orbit coupling.", "Within 0.3 eV of their top, the valence bands have maxima at the zone-boundary point k = (1, 0, 0) (one valley), at Γ (one valley, 0.17 eV lower), at the zone-boundary point k = (1, 0, 0) (one valley, 0.26 eV lower) and at the zone-boundary point k = (0.5, 0.5, 0.5) (2 valleys, 0.29 eV lower). Here k is in the reciprocal axes of the conventional cell. Valleys with a barrier of under 15 meV between them count as one. Where two bands cross, the interpolation can make the crossing look like a valley.", "The sums count the calculated bands' states within 1.2 eV of the band edges, with BoltzTraP2's limit on the Fermi function's argument (fd._FD_XMAX) set to 60. For the second set, our script finds the mean squared velocity at each energy in bins of 0.005 meV, on up to eight randomly shifted k-meshes.", "BoltzTraP2 interpolated the bands from 126 k-points that symmetry leaves distinct, and misses further points near the edges by about 1 meV. As a check, the sums were repeated with those further points in the interpolation, with other random shifts. That changes the given tables of Seebeck coefficients and conductivities by 3% or less, with a coefficient's size taken as at least 86 μV/K and at most 500.", "The values without an axis are for grains of all orientations side by side. It can conduct under 5% as well along a and along b as it does at best, so the coefficient there is of little use."]}, "run_times": {"this_property": ["r²SCAN+SOC single point with band energies, 7 runs (12 atoms, 36 k-points): from 11 s (bands at 8 k-points) to 36 s (bands at 103 k-points) on 16 vCPUs (AMD EPYC), summing to 2.4 min.", "Gaussian-process model of a hybrid's correction to the bands, 5 runs: 1 to 4 s each on 4 vCPUs (AMD EPYC), summing to 13 s.", "HSE06+SOC single point with band energies, 4 runs (12 atoms, 3×3×3 k-mesh, light settings): from 2.0 min (bands at 12 k-points) to 2.7 min (bands at 18 k-points) on 16 vCPUs (AMD EPYC), summing to 9.2 min.", "HSE06+SOC single point with band energies, 3 runs (12 atoms, 3×3×3 k-mesh, bands at 91 k-points, light settings): 22 to 29 min each on 16 vCPUs (Intel Xeon), summing to 78 min.", "BoltzTraP2, band interpolation and Boltzmann transport, 2 runs (12 atoms, 22 bands): 26 s (166 irreducible k-points) and 28 s (126 irreducible k-points) on 4 vCPUs (AMD EPYC).", "BoltzTraP2, band interpolation and search for valleys (12 atoms, 22 bands, 126 irreducible k-points): 4 s on 4 vCPUs (AMD EPYC).", "Together these used 24 vCPU-hours."]}}